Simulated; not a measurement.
{"formula": "LiGdCl4", "space_group": "I4_1/a", "property": "lattice thermal conductivity", "of": {"temperature_K": 300}, "method": {"name": "the phonons' Boltzmann equation with three-phonon, four-phonon and isotope scattering but none by spins, and wave-like tunnelling between branches, on forces from r²SCAN", "program": "The DFT code, phono3py 4.13 and FourPhonon 1.3, with our own scripts for the force constants", "known_error": "In our test of r²SCAN near 300 K on 7 crystals with such strongly damped phonons, it was typically a factor of 1.4 from the measured value, and mostly too low. None of those was a metal or a magnet, or held hydrogen."}, "notes": ["The conductivity is a mean over directions, for the perfect lattice as it is at 0 K, whether or not that survives to this temperature.", "The force constants were fitted to the forces in 118 randomly displaced supercells, with Born charges found by perturbation theory with PBEsol, on the crystal as relaxed in that.", "The forces are those of the ferromagnetic state that was calculated, at 0 K. Heat that the spins carry is left out, and so is their scattering of phonons. That scattering would lower the lattice's part, above all where the spins are disordered. In our test at 300 K, MnF₂, MnO and MnTe, and NiO and Fe₂O₃ with a U, came out at 0.7 to 1.4 times their measured conductivities, but Cr₂O₃ at 3.4 times.", "The strongest bonds set the cubic forces' share, which says little of a loosely held atom.", "The carriers' medians are weighted by the heat that each mode carries, and that of the free path needn't be the product of the other two. These medians follow whichever modes still carry the heat, so more scattering can raise them.", "Branches are counted from the lowest at each wavevector.", "The phonons' mesh has 810 wavevectors, and a listed mode's share of the heat is that of all its equivalent wavevectors together. The modes nearest Γ also stand for the longer waves that the mesh misses, so their shares, and those of the lowest frequencies, depend on the mesh.", "Tunnelling between branches is in the conductivity, and is left out of the shares of the heat and of the medians.", "The heat capacity and the diffusivity too are the vibrations' alone.", "Wavevectors q are in the reciprocal axes of the conventional cell.", "The remaining notes are on the crystal's structure and ground state.", "The gap of a halide in r²SCAN is typically 25 to 35% too narrow, by our tests.", "r²SCAN can choose the wrong magnetic order, or give one to a crystal that really has none."], "caution": "Some of these results are doubtful; see the notes after them.", "values": {"conductivity_W_per_m_K": 1.5, "conductivity_by_axis_W_per_m_K": {"a": 1.5, "b": 1.5, "c": 1.6}, "isotopically_pure_conductivity_W_per_m_K": 1.5, "conductivity_in_100_nm_grains_W_per_m_K": 1.2, "conductivity_by_axis_within_one_100_nm_grain_W_per_m_K": {"a": 1.1, "b": 1.1, "c": 1.3}, "frequency_below_which_heat_is_carried_in_100_nm_grains_cm-1": {"50%": 36, "90%": 165}, "percent_of_heat_by_the_lowest_three_branches_in_100_nm_grains": 70, "lattice_thermal_diffusivity_mm2_per_s": 0.9, "isochoric_heat_capacity_MJ_per_m3_K": 1.68, "heat_carriers": {"median_free_path_nm": 23, "median_speed_km_per_s": 1.9, "median_lifetime_ps": 10, "percent_of_heat_capacity_that_carries_half_the_heat": 0.66}, "frequency_below_which_heat_is_carried_cm-1": {"50%": 31, "90%": 111}, "percent_of_heat_by_frequency_cm-1": {"0 to 20": 23, "20 to 40": 42, "40 to 60": 13, "60 to 80": 6, "80 to 100": 4, "100 to 120": 2, "120 to 140": 1, "140 to 160": 1, "160 to 180": 2, "180 to 200": 2, "over 200": 4}, "percent_of_heat_by_branch": {"1": 28, "2": 25, "3": 25, "4": 4, "5": 3, "6": 2, "7 to 36": 14}, "modes_that_carry_the_most_heat": [{"branch": 3, "at": "q = (1/9, 0, 0)", "equivalent_wavevectors": 4, "frequency_cm-1": 24, "speed_km_per_s": 4.0, "lifetime_ps": 36, "percent_of_heat": 6.4}, {"branch": 1, "at": "q = (1/9, 0, 0)", "equivalent_wavevectors": 4, "frequency_cm-1": 7, "speed_km_per_s": 2.0, "lifetime_ps": 99, "percent_of_heat": 4.5}, {"branch": 3, "at": "q = (1/9, 0, 1/5)", "equivalent_wavevectors": 8, "frequency_cm-1": 31, "speed_km_per_s": 3.9, "lifetime_ps": 14, "percent_of_heat": 3.9}, {"branch": 2, "at": "q = (1/9, 0, 1/5)", "equivalent_wavevectors": 8, "frequency_cm-1": 18, "speed_km_per_s": 2.3, "lifetime_ps": 33, "percent_of_heat": 3.3}, {"branch": 2, "at": "q = (1/9, 1/9, 0)", "equivalent_wavevectors": 4, "frequency_cm-1": 18, "speed_km_per_s": 2.7, "lifetime_ps": 37, "percent_of_heat": 2.5}, {"branch": 3, "at": "q = (0, 0, 1/5)", "equivalent_wavevectors": 2, "frequency_cm-1": 24, "speed_km_per_s": 4.6, "lifetime_ps": 23, "percent_of_heat": 2.3}, {"branch": 1, "at": "q = (1/9, 0, 1/5)", "equivalent_wavevectors": 8, "frequency_cm-1": 12, "speed_km_per_s": 1.8, "lifetime_ps": 38, "percent_of_heat": 2.2}, {"branch": 2, "at": "q = (1/9, 0, 0)", "equivalent_wavevectors": 4, "frequency_cm-1": 11, "speed_km_per_s": 1.9, "lifetime_ps": 53, "percent_of_heat": 2.1}], "heat_capacity_weighted_anharmonic_linewidth_percent_of_frequency": 4.4, "cubic_forces_at_classical_thermal_displacements_percent_of_harmonic": 20, "four_phonon_percent_of_heat_carrying_phonons_scattering": 9, "tunnelling_percent_of_conductivity": 16}, "structure": {"origin_choice": 2, "cell": {"a": 6.465, "c": 13.201}, "sites": [["Li", "4a", 0, 0.25, 0.125], ["Gd", "4b", 0, 0.25, 0.625], ["Cl", "16f", 0.1702, 0.0322, 0.7952]], "relaxed_in": "r²SCAN", "starting_structure": "a measured one from the Crystallography Open Database"}, "ground_state": {"method": "r²SCAN", "program": "dft", "energy_above_hull_meV_per_atom": 1, "magnetic_order": "ferromagnetic", "kind_of_order_is_decided_in_this_method": false}, "notes_on_the_results": {"notes": ["The conductivity would be 9% higher without four-phonon scattering, and unchanged in the relaxation-time approximation.", "Our own correction for the longest sound waves, which phono3py's mesh samples poorly, gives 12% of the conductivity.", "The grains' walls are taken to scatter every phonon. The conductivity in grains includes 0.25 W/(m K) of tunnelling, which was calculated again with the walls' scattering added to the modes' widths. The values by axis within one grain include tunnelling.", "Tunnelling isn't calculated again for the mean values without four-phonon scattering and with one isotope of each element, but is held at 0.25 W/(m K).", "By the fitted force constants, the lowest optical mode at Γ is 80 cm⁻¹, moving the atoms mostly perpendicular to c, with 87% of its kinetic energy on Cl and 12% on Gd; and the lowest mode of the waves that double the cell, at q = (1/2, 0, 1/2), is 32 cm⁻¹, moving the atoms mostly perpendicular to c, with 53% of its kinetic energy on Gd and 45% on Cl. Under 40 cm⁻¹ the fit can be off by tens of cm⁻¹, and can hide a weak instability. A mode can be low because its atoms are heavy, so these shares needn't show which atom is held most loosely.", "At 300 K its phonons are strongly damped. Heat then also shifts their frequencies, which is left out, and can change the value by a third or more.", "A separate calculation of its harmonic spectrum, by frozen waves, found no imaginary mode at its own wavevectors.", "The remaining notes are on the crystal's structure and ground state.", "Learned potentials relaxed some other structures of this formula and put them higher, and DFT didn't calculate them, so one may still be lower.", "The magnetic order is undecided, since the lowest states are too close to rank with confidence."]}, "run_times": {"this_property": ["Drawing of randomly displaced supercells: 2 s on 4 vCPUs (AMD EPYC).", "r²SCAN single point, 76 runs (spin-polarised): from 9 s (60 atoms, 2 k-points) to 37 s (60 atoms, 9 k-points) on 16 vCPUs (AMD EPYC), summing to 21 min.", "r²SCAN single point, 46 runs (spin-polarised): from 21 s (36 atoms, 2 k-points) to 40 s (48 atoms, 2 k-points) on 4 vCPUs (AMD EPYC), summing to 23 min.", "PBEsol single point, 2 runs (12 atoms, spin-polarised): 9 s (32 k-points) and 15 s (128 k-points) on 4 vCPUs (Intel Xeon).", "PBEsol relaxation (12 atoms, 32 k-points, spin-polarised, 6 steps): 14 s on 4 vCPUs (Intel Xeon).", "PBEsol single point with band energies (12 atoms, 128 k-points, bands at 51 k-points, spin-polarised): 9 s on 16 vCPUs (AMD EPYC).", "PBEsol single point with band energies (12 atoms, 128 k-points, bands at 23 k-points, spin-polarised): 23 s on 4 vCPUs (AMD EPYC).", "PBEsol DFPT permittivity and Born charges with their ground state (12 atoms, 75 k-points, further k-points of its own for the field's response, spin-polarised): 23 s on 16 vCPUs (AMD EPYC).", "phono3py and FourPhonon, phonon Boltzmann transport with three-phonon scattering and randomly sampled four-phonon processes, after a fit of force constants to given forces (12 atoms, 810 three-phonon q-points): 3.2 min on 16 vCPUs (AMD EPYC).", "Together these used 8.3 vCPU-hours."]}}